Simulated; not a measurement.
{"formula": "LiIrIn2", "space_group": "Fm-3m", "property": "orbital make-up of the electronic states", "method": {"name": "r²SCAN, with Löwdin's projections of the states", "program": "our DFT code", "known_error": "In our tests on 61 crystals, our DFT code and VASP agreed within 0.05 eV on a centre and 1 point on a share nine times in ten, but another choice of orbitals often changes a share by 10 to 60% of itself, and typically moves a centre by 0.1 eV, or by 0.3 for an early metal's d and 0.7 for a metal's p."}, "notes": ["Our DFT code projects the states on free atoms' orbitals, made orthogonal by Löwdin's method, and our own script averages over energy, so counts and shares are approximate.", "A shell's centre is the mean energy of the middle 80% of its filled states, over all its element's atoms, and its marks are the means around their 10% and 90% points. Its count includes its share of the bonds, so a formally empty shell has one too.", "Energies are from the Fermi level, and states are counted down to −12 eV, or −17 for In 5s and In 5p. A shell may have gaps between its marks, so its centre is a mean and needn't be a level. Weight in a distant band can pull a mark far out, and the centre too.", "Densities of states are of both spins, and are converged to about 5%, except beside narrow peaks and in dips. Those at the Fermi level are averaged over about 0.1 eV, so beside a steep edge they take in its tail.", "The rest of the states lies in shells that aren't named, such as most elements' outer s, or in no orbital, as between the atoms. Most metals' empty p shells aren't projected on, so their neighbours' counts and shares take in part of that weight.", "These states are calculated without spin–orbit coupling, which would split In 5p and Ir 5d."], "structure": {"cell": {"a": 6.479}, "sites": [["Li", "4a", 0, 0, 0], ["Ir", "4b", 0.5, 0.5, 0.5], ["In", "8c", 0.25, 0.25, 0.25]], "relaxed_in": "r²SCAN", "starting_structure": "a measured one from the Crystallography Open Database"}, "values": {"filled_shells": {"Ir 5d": {"electrons_per_atom": 8.3, "centre_eV": -2.44, "lower_mark_eV": -4.3, "upper_mark_eV": -1.1}, "In 5s": {"electrons_per_atom": 1.1, "centre_eV": -6.43, "lower_mark_eV": -9.0, "upper_mark_eV": -3.1}, "In 5p": {"electrons_per_atom": 2.2, "centre_eV": -3.68, "lower_mark_eV": -7.5, "upper_mark_eV": -0.7}}, "states_at_the_fermi_level_per_eV_per_atom": 0.35, "mean_states_per_eV_per_atom_in_ranges_from_the_fermi_level": {"−1.5 to 0 eV": 0.38, "−0.3 to 0 eV": 0.38, "0 to 0.3 eV": 0.33, "0 to 1.5 eV": 0.26}, "shares_at_the_fermi_level_percent": {"In 5p": 49, "Ir 5d": 38, "In 5s": 5, "the rest": 8}, "states_at_the_fermi_level_per_eV_per_atom_of_its_element": {"Ir 5d": 0.52, "In 5s": 0.036, "In 5p": 0.34}}, "ground_state": {"method": "r²SCAN", "program": "our DFT code", "energy_above_hull_meV_per_atom": 0, "magnetic_order": "none"}, "notes_on_the_results": {"notes": ["Within 1.5 eV of the Fermi level the density of states, per eV and atom and averaged over about 0.1 eV, is highest (0.43) at −0.50 eV. Within 1.5 eV of the Fermi level it is lowest (0.13) at the upper end of that range."]}, "run_times": {"this_property": ["Our DFT code, r²SCAN single point with density of states (4 atoms, 10×10×10 k-mesh, 18×18×18 k-mesh for the density of states): 10 s on 4 vCPUs (AMD EPYC)."]}}